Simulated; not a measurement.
{"material": "amorphous SiO₂/largely crystalline HfO₂ with an oxide layer of 75% Sn and 25% Nd", "family": "dipole layers between amorphous silica and largely crystalline hafnia", "design": {"dopant": "Sn", "codopant": "Nd", "share": 25}, "added_cations_1e14_per_cm2": {"Nd": 1.81, "Sn": 5.44}, "method": "Learned potentials made this structure. NEP89 quenched the two films, and PET-MAD relaxed them, and then, with every mass set to 25 u, melted the middle of the stack at 5000 K, held it at 3200 K for 4.5 ps, cooled it to 1400 K in 9 ps and then to 100 K, and relaxed it. r²SCAN in our DFT code at 500 eV (PAW, Γ point, dipole correction) then relaxed it for up to 12 steps, towards 0.12 eV/Å. Atoms tagged 0 stayed where the potentials put them, and those tagged 2 moved as one body. The undoped stacks' and crystalline oxides' values were calculated beforehand in our DFT code, with the same PAW files. A threshold shift is the vacuum step of a blank, which is the same stack with a layer of HfO₂, less this stack's. The learned potential is poor for open 4f shells, so it melted La in place of Nd, and only the DFT relaxation tells the two apart. There Nd is trivalent, with its 4f electrons held in the core, so their levels are left out of the gap.", "check_against_measurements": "This method missed its check: for six elements, differences between mean shifts were 0.32 V off, where 0.25 was allowed and predicting no change gives 0.44. That supports a large change's direction, and not its size. The other quantities are unchecked. No measured shift was compared for Nd. No measured shift was compared for Sn.", "limits": "There is no silicon channel, gate metal or fixed charge, and the layer was put at the interface by hand. The potentials have no explicit long-range electrostatics. PET-MAD's energies favour large dipoles more than r²SCAN's do, so it probably exaggerates differences between layers. The slab's free faces can set its gap. The melt's height is fixed by an assumed volume for each oxide, which the added thickness mostly repeats.", "note": "This is one small glass. Its step scatters from glass to glass by 0.6 to 1.2 V, depending on the layer, so only the mean of many is a prediction. A state's shares are as our DFT code divides it among the atoms, and another division would give other shares.", "caution": "Some of these results are doubtful; see the notes after them.", "zero_of_the_shifts": "The blank only adds HfO₂ to HfO₂, which should shift nothing, yet its vacuum step lies 0.26 ± 0.05 V from that of the stack with no layer, for an unknown cause. So the zero of these shifts is unsure by about that much, and those from the blank were mostly more negative than the measured ones. This layer's mean shift is negative from the blank and positive from the stack with no layer, so the calculation doesn't show which way it moves a threshold.", "threshold_shift_of_all_cells_V": {"mean": -0.174, "standard_error": 0.07, "cells": 122, "mean_from_the_stack_with_no_layer": 0.072}, "r2SCAN": {"vacuum_step_hafnia_less_silica_eV": -1.728, "slab_gap_eV": 3.431, "highest_filled_state_shares": {"O": 0.96, "Si": 0.0, "Hf": 0.03, "Sn": 0.0, "Nd": 0.01}, "lowest_empty_state_shares": {"O": 0.59, "Si": 0.03, "Hf": 0.05, "Sn": 0.31, "Nd": 0.01}, "threshold_shift_V": -0.113, "largest_force_left_eV_per_angstrom": 0.107, "dopants": {"Nd": {"effective_coordination_number": 4.99, "oxygen_bond_angstrom": 2.37, "share_of_its_oxygens_on_Si": 0.3, "share_of_its_oxygens_on_Hf": 0.6}, "Sn": {"effective_coordination_number": 4.69, "oxygen_bond_angstrom": 2.005, "share_of_its_oxygens_on_Si": 0.42, "share_of_its_oxygens_on_Hf": 0.58}}, "Si_O_Si_bridges": 41, "oxygens_on_one_Si": 14, "O_O_bonds": 0}, "structure_from_the_learned_potentials": {"cell_angstrom": [10.5, 10.5, 30.0], "elements": "O Si O Si O O Si Si O Si O Si O O O O Si O O O O Si Si O O O Si O O O O O Si O O O O Si O O O O Si O O Si Si Si O O O Si O O Si O O O O O O Si Si O O O O O Si Si Si Si O Hf O O Hf O O O Hf Hf O O O Hf O Hf O Hf O O Hf O O O O Hf O O O O O Hf Hf O O Hf Hf O O Hf Hf O Hf O O Hf O O O O O O O O Hf O Hf O Hf O O O O O O Hf O O O Hf Hf Hf O Sn O Nd O O O O O Sn Sn Sn O Nd O Sn O O O O Sn O O", "tags": "00111000011111000101011110011001010101110110101111110011011000000000001111222222211212111121222212111111212122222222212111122221112212121111211111111111111111111111111", "positions_angstrom": [[10.264, 2.8, 5.704], [2.263, 7.018, 7.249], [4.887, 5.773, 13.217], [4.805, 2.671, 15.663], [3.631, 7.07, 11.288], [3.798, 2.827, 8.494], [10.419, 5.594, 7.744], [8.931, 3.667, 6.213], [3.517, 6.931, 6.246], [4.024, 7.077, 12.85], [4.742, 3.436, 11.202], [3.837, 2.568, 10.122], [7.72, 3.838, 10.629], [5.822, 9.416, 11.016], [2.628, 7.058, 8.829], [5.298, 7.05, 8.069], [6.586, 6.3, 8.662], [1.949, 9.648, 13.396], [7.691, 7.498, 8.727], [8.828, 6.344, 10.811], [1.378, 5.684, 7.065], [0.578, 10.372, 12.988], [6.094, 9.21, 12.62], [9.311, 2.06, 10.033], [0.508, 0.014, 11.36], [4.754, 1.205, 6.552], [3.985, 2.627, 6.889], [6.914, 1.271, 10.607], [0.496, 1.454, 13.42], [5.816, 10.239, 8.523], [1.142, 0.468, 6.334], [7.292, 8.13, 12.871], [9.658, 3.0, 8.774], [6.401, 0.099, 13.308], [2.437, 2.69, 6.341], [0.144, 3.687, 11.77], [10.167, 6.987, 8.521], [7.567, 5.352, 11.206], [2.335, 2.924, 10.657], [8.631, 2.293, 12.608], [7.506, 3.908, 5.427], [1.313, 8.167, 10.75], [5.744, 0.235, 10.091], [3.308, 9.922, 7.644], [9.772, 9.645, 13.646], [5.055, 7.336, 6.482], [0.478, 9.434, 10.173], [9.031, 7.43, 9.605], [6.363, 5.88, 10.224], [3.619, 2.641, 14.512], [9.437, 8.91, 10.076], [1.644, 4.161, 11.434], [1.452, 8.335, 6.74], [1.031, 9.946, 8.741], [2.311, 6.976, 10.379], [4.321, 1.026, 10.285], [5.306, 8.948, 6.258], [1.618, 5.538, 10.634], [7.424, 5.127, 12.778], [5.923, 6.235, 5.617], [10.247, 4.506, 8.926], [1.723, 9.815, 7.319], [6.281, 4.722, 6.188], [6.855, 5.044, 7.677], [4.933, 3.802, 6.26], [8.547, 2.899, 7.596], [9.44, 5.187, 6.523], [0.447, 2.175, 8.189], [0.943, 2.064, 6.62], [4.836, 10.209, 7.217], [10.188, 2.776, 13.018], [8.062, 2.32, 11.016], [10.352, 8.867, 17.639], [5.85, 0.764, 20.421], [0.599, 6.447, 24.51], [0.594, 8.889, 24.572], [9.348, 2.501, 24.149], [2.344, 6.496, 22.551], [4.094, 6.446, 24.508], [2.345, 1.249, 22.567], [2.344, 7.742, 24.14], [2.436, 1.416, 20.376], [9.844, 6.253, 18.511], [9.345, 9.221, 22.758], [2.174, 3.141, 19.476], [5.847, 2.501, 24.149], [5.592, 10.167, 18.81], [1.558, 5.477, 14.769], [8.885, 6.422, 14.874], [3.806, 9.11, 19.008], [5.842, 6.5, 22.55], [3.133, 5.302, 15.83], [0.598, 5.084, 23.033], [2.345, 3.967, 22.752], [7.596, 8.889, 24.573], [0.596, 3.646, 24.568], [7.27, 5.073, 20.891], [9.345, 7.745, 24.142], [7.743, 7.439, 19.924], [1.109, 2.368, 17.169], [7.682, 0.039, 20.924], [0.698, 5.551, 20.905], [2.361, 0.186, 18.745], [9.288, 5.494, 20.209], [4.096, 10.336, 23.049], [9.604, 1.252, 16.153], [9.348, 6.497, 22.554], [9.164, 1.615, 20.383], [7.597, 10.337, 23.052], [5.847, 3.972, 22.754], [7.597, 1.204, 24.526], [2.346, 2.499, 24.15], [0.596, 10.336, 23.05], [9.349, 3.967, 22.75], [7.599, 5.083, 23.031], [0.599, 1.202, 24.526], [4.094, 8.887, 24.57], [5.926, 6.773, 20.228], [4.097, 1.201, 24.525], [4.474, 2.324, 20.374], [1.725, 10.233, 16.06], [0.556, 0.83, 20.838], [7.835, 9.307, 15.902], [5.847, 9.225, 22.762], [7.599, 3.646, 24.564], [5.846, 1.253, 22.567], [5.845, 7.743, 24.14], [4.114, 7.778, 20.57], [4.589, 6.254, 17.128], [2.357, 4.483, 12.9], [4.095, 5.083, 23.033], [2.345, 9.222, 22.759], [4.241, 5.185, 20.923], [9.346, 1.248, 22.568], [7.059, 2.355, 19.982], [7.594, 6.449, 24.504], [5.656, 5.256, 18.768], [0.554, 0.325, 17.459], [3.383, 8.026, 16.785], [5.852, 3.598, 14.603], [4.095, 3.644, 24.566], [2.412, 3.821, 17.667], [0.848, 7.164, 17.686], [2.544, 6.374, 20.421], [10.487, 3.794, 14.295], [7.299, 5.164, 14.762], [2.682, 7.065, 13.811], [7.533, 1.095, 14.948], [2.7, 5.708, 18.438], [6.06, 6.193, 15.9], [5.602, 1.362, 16.043], [3.951, 10.401, 20.861], [1.926, 7.94, 19.283], [10.022, 3.202, 16.221], [4.371, 3.873, 13.109], [8.545, 8.283, 14.386], [4.273, 3.375, 17.046], [7.926, 9.117, 18.276], [0.739, 4.831, 16.62], [5.722, 3.829, 20.177], [8.144, 3.682, 15.85], [4.748, 8.467, 13.252], [5.323, 7.687, 18.408], [9.461, 3.555, 19.888], [2.379, 8.698, 15.089], [9.31, 0.584, 18.727], [0.962, 7.263, 15.6]]}, "structure_after_r2SCAN": {"cell_angstrom": [10.5, 10.5, 30.0], "elements": "O Si O Si O O Si Si O Si O Si O O O O Si O O O O Si Si O O O Si O O O O O Si O O O O Si O O O O Si O O Si Si Si O O O Si O O Si O O O O O O Si Si O O O O O Si Si Si Si O Hf O O Hf O O O Hf Hf O O O Hf O Hf O Hf O O Hf O O O O Hf O O O O O Hf Hf O O Hf Hf O O Hf Hf O Hf O O Hf O O O O O O O O Hf O Hf O Hf O O O O O O Hf O O O Hf Hf Hf O Sn O Nd O O O O O Sn Sn Sn O Nd O Sn O O O O Sn O O", "tags": "00111000011111000101011110011001010101110110101111110011011000000000001111222222211212111121222212111111212122222222212111122221112212121111211111111111111111111111111", "positions_angstrom": [[10.264, 2.8, 5.704], [2.263, 7.018, 7.249], [4.79, 5.78, 13.124], [4.696, 2.773, 15.639], [3.656, 7.131, 11.188], [3.798, 2.827, 8.494], [10.419, 5.594, 7.744], [8.931, 3.667, 6.213], [3.517, 6.931, 6.246], [3.982, 7.114, 12.758], [4.683, 3.403, 11.213], [3.787, 2.561, 10.109], [7.682, 3.848, 10.596], [5.747, 9.427, 11.0], [2.628, 7.058, 8.829], [5.298, 7.05, 8.069], [6.586, 6.3, 8.662], [2.072, 9.887, 13.164], [7.691, 7.498, 8.727], [8.823, 6.338, 10.795], [1.378, 5.684, 7.065], [0.615, 10.512, 12.866], [6.019, 9.286, 12.604], [9.261, 2.048, 10.007], [0.464, 0.117, 11.254], [4.754, 1.205, 6.552], [3.985, 2.627, 6.889], [6.845, 1.287, 10.576], [0.503, 1.583, 13.302], [5.816, 10.239, 8.523], [1.142, 0.468, 6.334], [7.288, 8.292, 12.835], [9.658, 3.0, 8.774], [6.224, 0.21, 13.258], [2.437, 2.69, 6.341], [0.05, 3.732, 11.658], [10.167, 6.987, 8.521], [7.549, 5.363, 11.171], [2.276, 2.956, 10.594], [8.561, 2.306, 12.569], [7.506, 3.908, 5.427], [1.293, 8.209, 10.764], [5.68, 0.24, 10.077], [3.308, 9.922, 7.644], [9.924, 9.638, 13.551], [5.055, 7.336, 6.482], [0.451, 9.458, 10.154], [9.03, 7.432, 9.596], [6.336, 5.892, 10.217], [3.533, 2.638, 14.479], [9.422, 8.914, 10.07], [1.563, 4.184, 11.355], [1.452, 8.335, 6.74], [1.031, 9.946, 8.741], [2.288, 7.023, 10.365], [4.25, 1.012, 10.264], [5.306, 8.948, 6.258], [1.574, 5.6, 10.633], [7.394, 5.155, 12.74], [5.923, 6.235, 5.617], [10.247, 4.506, 8.926], [1.723, 9.815, 7.319], [6.281, 4.722, 6.188], [6.855, 5.044, 7.677], [4.933, 3.802, 6.26], [8.547, 2.899, 7.596], [9.44, 5.187, 6.523], [0.447, 2.175, 8.189], [0.943, 2.064, 6.62], [4.836, 10.209, 7.217], [10.108, 2.85, 12.932], [8.002, 2.324, 10.967], [10.009, 9.086, 17.346], [5.586, 1.071, 20.063], [0.329, 6.774, 24.139], [0.324, 9.216, 24.2], [9.079, 2.828, 23.777], [2.075, 6.823, 22.18], [3.825, 6.773, 24.137], [2.076, 1.576, 22.196], [2.075, 8.069, 23.769], [2.163, 1.706, 20.027], [9.51, 6.474, 18.128], [9.075, 9.548, 22.387], [1.909, 3.494, 19.27], [5.578, 2.828, 23.778], [5.364, 10.422, 18.499], [1.402, 5.625, 14.551], [8.751, 6.61, 14.838], [3.573, 9.39, 18.679], [5.573, 6.827, 22.179], [2.982, 5.391, 15.602], [0.328, 5.41, 22.662], [2.076, 4.294, 22.38], [7.327, 9.216, 24.202], [0.326, 3.972, 24.196], [7.005, 5.346, 20.53], [9.076, 8.072, 23.77], [7.513, 7.723, 19.634], [0.893, 2.581, 17.005], [7.426, 0.338, 20.542], [0.424, 5.856, 20.527], [2.112, 0.463, 18.408], [9.018, 5.758, 19.84], [3.826, 10.662, 22.678], [9.473, 1.494, 15.787], [9.079, 6.824, 22.183], [8.899, 1.906, 20.005], [7.327, 10.664, 22.68], [5.578, 4.298, 22.383], [7.328, 1.53, 24.155], [2.077, 2.825, 23.778], [0.326, 10.662, 22.679], [9.08, 4.294, 22.378], [7.33, 5.41, 22.659], [0.33, 1.528, 24.155], [3.824, 9.214, 24.198], [5.686, 7.068, 19.912], [3.828, 1.528, 24.154], [4.216, 2.62, 20.003], [1.463, 10.323, 15.786], [0.282, 1.095, 20.471], [7.699, 9.602, 15.71], [5.577, 9.552, 22.39], [7.33, 3.973, 24.193], [5.577, 1.58, 22.196], [5.576, 8.07, 23.769], [3.838, 8.071, 20.234], [4.388, 6.53, 16.853], [2.248, 4.478, 12.841], [3.826, 5.41, 22.661], [2.075, 9.548, 22.387], [4.002, 5.484, 20.552], [9.077, 1.574, 22.197], [6.793, 2.647, 19.589], [7.324, 6.775, 24.133], [5.468, 5.555, 18.419], [0.314, 0.517, 17.129], [3.309, 8.3, 16.46], [5.73, 3.694, 14.564], [3.826, 3.971, 24.194], [2.221, 4.055, 17.432], [0.524, 7.407, 17.369], [2.287, 6.662, 20.057], [10.316, 3.935, 14.159], [7.155, 5.359, 14.676], [2.561, 7.151, 13.595], [7.347, 1.31, 14.814], [2.534, 5.977, 18.115], [5.88, 6.456, 15.653], [5.551, 1.522, 16.079], [3.691, 10.707, 20.507], [1.66, 8.203, 18.898], [9.819, 3.441, 16.1], [4.241, 3.887, 13.083], [8.535, 8.483, 14.336], [4.097, 3.503, 16.975], [7.672, 9.434, 18.067], [0.567, 5.068, 16.406], [5.458, 4.118, 19.781], [7.95, 3.906, 15.813], [4.718, 8.471, 13.241], [5.122, 7.972, 18.129], [9.213, 3.824, 19.459], [2.296, 8.861, 14.815], [9.025, 0.87, 18.36], [0.839, 7.465, 15.329]]}, "notes_on_the_results": {"known_limit": "Where our DFT code holds a lanthanide's 4f shell in the core, it uses pslibrary's PAW files with an added f projector. That projector was set by agreement with VASP, so a repeat in VASP isn't wholly independent. "}, "run_times": ["melt and quench of 2 cells with the learned potential PET-MAD, 64 runs (167 atoms): 2,183 to 5,127 s each on 4 vCPUs (AMD EPYC, Intel Xeon).", "r²SCAN relaxation in our DFT code, 128 runs (167 atoms): 126 to 1,354 s each on 16 vCPUs (AMD EPYC, Intel Xeon).", "HSE06 single point in our DFT code, 3 runs (167 atoms): 932 to 1,155 s each on 16 vCPUs (Intel Xeon)."]}